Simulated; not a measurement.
{"title": "Diffusion of Ca through Ti₂AlN, by Al vacancies", "series": ["Ca in conducting nitrides, on a metal's site", "Guests in Ti₂AlN, on the Al site"], "method": "Plane-wave PAW DFT in our DFT code, in a neutral periodic cell of the ideal crystal, of fixed size, at 0 K, with no zero-point energy or spin–orbit coupling. The learned potential PET-OMat-S 1.0 proposed starting structures, and gives none of the values. r²SCAN relaxed them with quicker settings: a 2×2×2 k-mesh, a smearing of 0.2 eV, coarser grids, larger cores for a host's late metals, and plane waves that fade out around 390 eV. r²SCAN's energies are single points at those structures, on a 6×6×5 mesh (interpolated from a coarser one) with that cutoff at 510 eV and a search for lower electronic and magnetic states, and are extrapolated from a smearing of 0.1 eV to none. PBEsol, RPBE and optB86b-vdW gave single points on the coarse mesh, with spin only where r²SCAN has moments and with those structures stretched to each one's own lattice, and take r²SCAN's correction for the mesh.", "search": "The potential found 9 forms and tried 44 paths between them. r²SCAN then made 10 relaxations, screened the saddles that could matter by single points, and made 5 climbing-image elastic bands, from bent starts. No saddle's vibrations were calculated. The search allows one vacancy, within 5.9 Å of the guest, and at most one host atom on a wrong site, so it leaves out clusters of vacancies. This is diffusion through the perfect lattice, while in a real film grain boundaries are often much faster.", "definitions": "The migration barrier is the highest saddle of the lowest path found on which the guest can travel without end, over the defect's lowest form. The pair has to travel as a whole, so the vacancy must also get round the guest, or leave it and come back. A binding energy is positive where the two attract. The activation energies are the highest saddle over the lone guest on its site, with and without the cost of making the vacancy, and hold at low temperature while few guests are paired. But where a vacancy costs less than the binding energy, most guests on these sites are paired in equilibrium, so the one with equilibrium vacancies counts from the pair, and equals the migration barrier. Clusters aren't allowed for. A guest that prefers another sort of site has to pay that difference too. A removed host atom joins its own pure element (hexagonal close-packed Ti; face-centred cubic Al; N₂ gas), so energies for different sites aren't for one equilibrium. A relaxation volume is by how much the defect would swell the crystal at a fixed shape (which the bulk modulus also assumes), and directions are on the conventional cell's three axes.", "known_errors": "Against measurements, the main method's activation energies with equilibrium vacancies, taken at a pure element's chemical potential or midway between the two and not at these records' narrower limits, were 51% off on average (2.25 eV, and at worst 101% too high, for Mo in MoSi₂) for 10 cases in TiC, ZrC, NbC, NiAl, MoSi₂, TiSi₂, CoSi₂ and TiN, and 9 were too high. That misses our mark for the values. The other functionals erred alike. The cell's size and the search's limits explain a part. The rest, which wasn't tested, is probably that real samples are off stoichiometry, and diffuse by clusters of defects or along boundaries. So diffusion in a real film may be many decades faster. The barrier wasn't checked apart from the other terms. In tests, a final mesh 1.6 times as dense moved 9 barriers by 0.01 eV on average (0.4% of their size, and 0.03 eV at most), and 21 vacancies' formation energies by 0.03 eV on average (1.4% of their size, and 0.13 eV at most). Cells of twice the size moved 14 barriers by 0.09 eV on average (3.0% of their size, and 0.39 eV at most), and 12 vacancies' formation energies by 0.07 eV on average (2.3% of their size, and 0.29 eV at most). VASP in our DFT code's place moved 7 barriers by 0.01 eV on average (0.3% of their size, and 0.02 eV at most), and 4 vacancies' formation energies by 0.01 eV on average (0.3% of their size, and 0.02 eV at most). The search can miss a lower path or form. Of 53 routes that a test searched again, twice as hard and with other potentials, 4 ended with a saddle or a resting form over 0.1 eV lower, and 2 with one that much higher, by up to 23% of the barrier. Binding energies are less sure in proportion. The denser mesh moved 7 of them by 0.03 eV on average (9% of their size, and 0.06 eV at most), and the larger cells moved 10 by 0.04 eV (10%, and 0.14 eV at most).", "host": {"name": "Ti₂AlN", "structure": "layered MAX phase", "space_group": "P6_3/mmc (194)", "r²SCAN lattice constants, Å": [2.977, 2.977, 13.621], "r²SCAN bulk modulus, GPa": 167, "supercell": "128 sites, at least 11.91 Å from their images", "formation energy, eV per atom": {"r²SCAN": -1.3, "PBEsol": -1.29, "RPBE": -1.07, "optB86b-vdW": -1.28}, "r²SCAN mean Bader charges, e": {"Ti": 1.36, "Al": -0.84, "N": -1.88}}, "values": {"migration barrier, eV": {"r²SCAN": 0.81, "PBEsol": 0.75, "RPBE": 0.69, "optB86b-vdW": 0.71}, "vacancy's formation energy, eV": {"against pure Al": {"r²SCAN": 3.28, "PBEsol": 3.17, "RPBE": 2.95, "optB86b-vdW": 3.13}}, "activation energy with equilibrium vacancies, eV": {"against pure Al": {"r²SCAN": 3.82, "PBEsol": 3.73, "RPBE": 3.46, "optB86b-vdW": 3.67}}, "binding energy of the lowest pair, eV": {"r²SCAN": 0.27, "PBEsol": 0.2, "RPBE": 0.18, "optB86b-vdW": 0.17}, "activation energy at a fixed concentration of vacancies, eV": {"r²SCAN": 0.54, "PBEsol": 0.56, "RPBE": 0.52, "optB86b-vdW": 0.54}, "r²SCAN binding energy of a pair 5.16 Å apart, partly with the quicker settings, eV": -0.04, "the path's highest hop that moves the guest": {"in which": "an atom of Al moves 2.84 Å and the guest moves 2.23 Å", "its top over the lowest pair, eV": {"r²SCAN": 0.81, "PBEsol": 0.75, "RPBE": 0.69, "optB86b-vdW": 0.71}}, "directions": "That barrier is for travel within the (0 0 1) plane or any equivalent. No way in all three dimensions was established. A vacancy that goes further than 5.9 Å from the guest wasn't tried, and might open more directions at that barrier.", "agreement": "r²SCAN, PBEsol, RPBE and optB86b-vdW put the migration barrier from 0.69 to 0.81 eV, a spread of 15% of r²SCAN's value."}, "rates": {"about": "Each is log₁₀ of a rate in s⁻¹, as ν exp(−E/kT) with that functional's energy. ν is 3 THz, the frequency in a sine-shaped well of the limiting hop's r²SCAN height, length and mass. That leaves out the entropy and the number of equivalent hops, which can add two or more decades, and an error of 0.1 eV is 0.75 decades at 400 °C.", "one pair's passages over the highest saddle": {"100 °C": {"r²SCAN": 1.5, "PBEsol": 2.3, "RPBE": 3.1, "optB86b-vdW": 2.9}, "400 °C": {"r²SCAN": 6.4, "PBEsol": 6.8, "RPBE": 7.3, "optB86b-vdW": 7.2}, "800 °C": {"r²SCAN": 8.7, "PBEsol": 8.9, "RPBE": 9.2, "optB86b-vdW": 9.2}}}, "the lowest form, in r²SCAN": {"form": "The guest lies off the sites, 0.75 Å from the nearest. Empty sites: Al (0.8 Å from the guest), Al (2.2 Å from the guest).", "guest's nearest atoms' distances, Å": {"Ti": [2.65, 2.65, 3.05, 3.05, 3.27, 3.27], "Al": [2.9, 2.96, 3.27, 3.42]}, "guest's Bader charge, e": 1.03, "guest's Bader volume, Å³": 13.8, "guest's moment, μB": 0.0, "relaxation volume, Å³": 10.7, "atoms around the guest (x y z from it, Å)": "Ti -1.02 -0.27 -2.43; Ti -1.02 -0.27 2.43; Al -2.82 0.68 0.00; Al 2.09 -2.10 0.00; Ti 1.98 -0.30 2.30; Ti 1.98 -0.30 -2.30; Ti 0.49 2.28 2.28; Ti 0.49 2.28 -2.28; Al -0.97 3.13 0.00; Al 3.38 0.55 0.00"}, "the highest saddle, in r²SCAN": {"on a hop in which": "an atom of Al moves 2.84 Å and the guest moves 2.23 Å", "guest's nearest atoms' distances, Å": {"Ti": [2.76, 2.76, 2.96, 2.96, 3.06, 3.06], "Al": [3.01, 3.03, 3.14, 3.22, 3.3, 3.31]}, "guest's moment, μB": 0.0, "relaxation volume, Å³": 13.2, "atoms around the guest (x y z from it, Å)": "Ti -1.28 -0.59 -2.37; Ti -1.28 -0.59 2.37; Ti 1.77 -0.60 2.30; Ti 1.77 -0.60 -2.30; Al 1.85 -2.38 0.00; Al -2.98 0.56 0.00; Ti 0.26 2.01 2.30; Ti 0.26 2.01 -2.30; Al -1.19 2.90 0.00; Al 3.21 0.25 0.00; Al -2.64 -1.99 0.00; Al 1.72 2.83 0.00"}, "path": {"about": "Energies here are r²SCAN's with the quicker settings, over form A, which is the lowest with the final ones. These hops can be repeated without end, and each round advances the guest by 2.98 Å along [1 0 0] on average.", "forms": {"A": {"energy, eV": 0.0, "form": "The guest lies off the sites, 0.75 Å from the nearest. Empty sites: Al (0.8 Å from the guest), Al (2.2 Å from the guest)."}, "B": {"energy, eV": 0.3, "form": "The guest is on a site of Al, 0.02 Å from its centre. Empty site: Al (5.1 Å from the guest)."}, "C": {"energy, eV": 0.3, "form": "The guest is on a site of Al, 0.05 Å from its centre. Empty site: Al (5.1 Å from the guest)."}}, "hops": [{"from": "A", "to": "B", "in which": "an atom of Al moves 2.84 Å and the guest moves 2.23 Å", "top, eV": 0.8}, {"from": "B", "to": "A", "in which": "an atom of Al moves 2.84 Å and the guest moves 2.23 Å", "top, eV": 0.8}, {"from": "A", "to": "C", "in which": "an atom of Al moves 2.86 Å", "top, eV": 0.68}, {"from": "C", "to": "A", "in which": "an atom of Al moves 2.86 Å", "top, eV": 0.68}]}, "run_times": ["r²SCAN relaxation of the perfect supercell, in our DFT code (128 atoms): 70 s on 16 vCPUs (AMD EPYC).", "r²SCAN single points at the full cutoff, on the fine mesh with a search for lower electronic states, and on the coarse mesh, in our DFT code, 2 runs (127 to 128 atoms): 373 to 1,413 s each on 32 vCPUs (AMD EPYC).", "single points in PBEsol, RPBE, optB86b-vdW, in our DFT code, 2 runs (127 to 128 atoms): 147 to 1,229 s each on 8 vCPUs (AMD EPYC).", "relaxations of a reference crystal or molecule in each functional, in our DFT code, 10 runs (1 to 8 atoms): 6 to 39 s each on 8 vCPUs (AMD EPYC, Intel Xeon).", "a search for forms and paths with the learned potential PET-OMat-S 1.0, which only proposes structures (127 atoms): 557 s on 8 vCPUs (Intel Xeon).", "a stretch of the search for the lowest path, which is many r²SCAN relaxations and elastic bands, in our DFT code (127 atoms): 126 s on one H100.", "r²SCAN single points at the full cutoff, on the fine mesh with a search for lower electronic states, and on the coarse mesh, in our DFT code, 5 runs (127 to 128 atoms): 39 to 45 s each on one H100.", "single points in PBEsol, RPBE, optB86b-vdW, in our DFT code, 2 runs (127 to 128 atoms): 11 to 36 s each on one H100.", "a search for single sites' forms with the learned potential PET-OMat-S 1.0, which only proposes structures, 2 runs (127 to 128 atoms): 58 to 326 s each on 4 vCPUs (AMD EPYC).", "r²SCAN relaxations of one site, in our DFT code, 2 runs (127 to 128 atoms): 111 to 142 s each on 8 vCPUs (AMD EPYC, AMD EPYC 9755)."]}